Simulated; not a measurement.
{"material": "amorphous As₂₀Te₈₀", "nominal_atomic_percent": {"As": 20.0, "Te": 80.0}, "how_its_cells_were_made": "A learned potential (a NEP) cooled 6 melts of about 100 atoms (starting temperature 1200 K) at 0.7 K/ps, under 0.3 GPa, and another, PET-MAD, annealed them. VASP, in r²SCAN+rVV10 without spin, then relaxed each glass's atoms and volume at 0 K. The melts were cooled under a load, which was chosen to bring six trial glasses near their measured densities. So fast a quench leaves more disorder than a real glass has, and the composition may really crystallise or unmix.", "cell": "Number 2 of 6. One cell's values scatter about the glass's.", "atoms_in_the_cell": {"As": 20, "Te": 80}, "structure": {"method": "A learned potential's quench, last relaxed in r²SCAN+rVV10 by our DFT code.", "cubic_cell_side_angstrom": 15.151, "positions_angstrom": {"As": [[7.81, 13.06, 8.49], [9.65, 4.51, 5.27], [4.8, 0.03, 7.45], [0.28, 12.06, 13.64], [7.28, 1.48, 14.04], [8.13, 11.76, 0.22], [11.13, 6.67, 0.19], [5.84, 0.81, 2.19], [2.45, 5.11, 14.33], [7.55, 8.57, 4.97], [4.26, 3.43, 14.27], [4.49, 6.74, 3.26], [6.0, 11.32, 8.82], [8.86, 9.41, 15.11], [13.79, 8.15, 6.44], [14.07, 10.41, 7.45], [13.4, 4.05, 14.95], [1.56, 12.04, 5.18], [5.67, 6.64, 9.94], [10.53, 0.47, 12.06]], "Te": [[13.49, 2.56, 12.77], [7.74, 3.82, 3.55], [1.6, 10.43, 7.25], [4.49, 0.78, 9.96], [13.27, 14.55, 1.24], [2.43, 13.36, 14.37], [12.23, 7.65, 9.96], [3.53, 7.08, 0.67], [10.76, 11.19, 6.08], [14.37, 11.51, 0.84], [0.05, 4.66, 10.8], [7.7, 9.28, 8.38], [6.39, 6.67, 14.86], [13.62, 8.81, 3.92], [0.22, 0.25, 10.99], [2.99, 2.2, 4.51], [11.0, 2.28, 5.79], [9.82, 11.27, 8.86], [4.32, 3.02, 2.08], [9.41, 1.17, 0.39], [8.16, 11.76, 2.84], [6.54, 12.54, 12.18], [14.91, 6.59, 2.59], [11.66, 0.56, 9.66], [5.7, 14.75, 15.01], [12.86, 13.22, 8.86], [10.86, 3.07, 11.7], [11.44, 5.42, 3.6], [10.27, 13.82, 5.71], [5.84, 2.27, 6.44], [14.8, 5.03, 4.97], [14.03, 2.44, 7.46], [9.2, 9.09, 12.52], [11.43, 9.26, 0.47], [13.75, 14.51, 6.34], [2.3, 8.11, 12.11], [12.54, 11.82, 11.61], [0.13, 8.93, 0.04], [10.3, 13.11, 14.84], [1.37, 2.07, 8.73], [4.27, 14.32, 3.55], [1.88, 6.45, 9.39], [7.45, 13.15, 5.91], [5.25, 11.67, 2.83], [10.13, 8.03, 4.23], [0.77, 3.93, 0.83], [2.82, 8.19, 4.68], [2.32, 4.71, 5.65], [6.28, 8.57, 2.57], [5.56, 5.14, 12.68], [1.01, 13.16, 9.66], [13.15, 4.96, 8.99], [14.04, 12.0, 4.99], [8.21, 1.82, 7.84], [14.66, 8.92, 9.84], [5.03, 7.96, 7.66], [2.69, 10.01, 14.26], [3.67, 9.89, 10.42], [2.63, 2.07, 12.65], [15.01, 2.11, 3.8], [0.47, 14.66, 2.67], [4.09, 4.6, 9.34], [11.16, 7.82, 7.11], [13.11, 6.28, 13.68], [7.86, 3.23, 10.26], [2.16, 10.4, 3.1], [9.16, 6.34, 13.51], [8.12, 5.87, 9.34], [3.77, 13.32, 10.48], [2.2, 0.11, 6.89], [6.46, 6.34, 5.83], [13.6, 13.97, 13.01], [7.87, 0.33, 11.7], [1.52, 0.78, 14.97], [10.85, 13.57, 2.55], [5.5, 10.0, 12.55], [8.87, 3.84, 1.04], [9.51, 12.08, 11.91], [4.89, 11.42, 6.46], [12.24, 2.36, 3.27]]}}, "density": {"method": "The volume that VASP's r²SCAN+rVV10 gave after the learned potential's quench.", "known_error": "It was about 4% under the measured density in 32 chalcogenide glasses and films.", "g_per_cm3": 5.59}, "thermal_conductivity": {"method": "Calculated by the harmonic theory of Allen and Feldman, in r²SCAN+rVV10 without spin, by our plane-wave PAW DFT code. That relaxed the cell's atoms again at its volume, to 0.003 eV/Å, and found its force constants by perturbation theory, at 300 eV and Γ. They were interpolated to 4×4×4 wavevectors. The long-ranged forces of the Born charges are left out in this cell, and the levels there are smeared by 0.05 eV. A mode's diffusivity sums its couplings to the others by the heat flux, and we gave that sum's delta function a Gaussian's standard deviation of 0.27 meV, which is four spacings of the lower half of the modes. The modes have Bose–Einstein statistics, and the structure is frozen at every temperature. Anharmonicity, the long free paths of sound waves, any electrons' heat and a film's interfaces are left out.", "known_error": "It usually reads low, and it failed its check on changes. For about 35 chalcogenide glasses and films at room temperature, it gave a median of about 0.75 of the measured value, and 0.6 to 1.15 for eight in ten. Most bulk selenides read about 0.7, as did Ge₂Sb₂Te₅, the best-measured film, while one laboratory's films and two Te-rich glasses mostly read high. It followed the changes among bulk Ge–Ga–Se glasses, but among like tellurides it did worse than assuming none. Other temperatures are unchecked, and many such glasses soften or crystallise below 600 K.", "at_300_k_w_per_m_k": 0.136, "along_x_y_and_z_at_300_k_w_per_m_k": [0.138, 0.144, 0.127], "by_temperature_w_per_m_k": {"100 K": 0.129, "150 K": 0.133, "200 K": 0.135, "250 K": 0.136, "300 K": 0.136, "400 K": 0.137, "500 K": 0.137, "600 K": 0.137}, "notes_on_the_results": {"cautions": ["Its response to a field was very uneven, or off by over 10% by the program's estimate, so it was run again without the field."]}}, "run_times": ["r²SCAN+rVV10 relaxation, perturbation theory with a field and Allen–Feldman sums in our DFT code (100 atoms): 3,556 s on 16 vCPUs (AMD EPYC).", "r²SCAN+rVV10 relaxation, perturbation theory and Allen–Feldman sums in our DFT code (100 atoms): 2,899 s on 16 vCPUs (AMD EPYC)."]}